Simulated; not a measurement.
{"formula": "BaSrZnTe3", "space_group": "Pnma", "property": "Bader charges", "method": {"name": "r²SCAN+rVV10, with Bader's analysis of the density", "program": "our DFT code", "known_error": "In our tests on over 100 crystals, our DFT code's and VASP's mean charges of an element differed by 0.01 e in the median, and by about 0.3 e at most, in perchlorates, where our DFT code's match a calculation with all the electrons."}, "notes": ["Sites are numbered by element in the order of the structure's list, and are given only where an element's atoms differ by 0.05 e or more.", "A Bader charge is not an oxidation state: in a salt it's usually smaller, and in an alloy it also counts how the atoms share the space.", "Our own script averages the atoms' charges, and gives any maximum of the density on a bond between two like atoms of a non-metal or metalloid to those atoms.", "The values leave out spin–orbit coupling.", "The remaining notes are on the crystal's structure and ground state.", "The gap in r²SCAN+rVV10 is typically 20 to 30% too narrow, by our tests.", "With spin–orbit coupling a gap in r²SCAN+rVV10 is usually too narrow, so it needn't be nearer the real one than the gap without."], "caution": "The crystal's structure or ground state is in some doubt; see the notes after the results.", "structure": {"cell": {"a": 9.917, "b": 4.608, "c": 17.998}, "sites": [["Ba", "4c", 0.0797, 0.25, 0.206], ["Sr", "4c", 0.2763, 0.25, 0.9581], ["Zn", "4c", 0.1418, 0.25, 0.6347], ["Te", "4c", 0.1866, 0.25, 0.78], ["Te", "4c", 0.3683, 0.25, 0.559], ["Te", "4c", 0.4969, 0.25, 0.1017]], "relaxed_in": "r²SCAN+rVV10", "starting_structure": "a calculated one from the Open Quantum Materials Database"}, "values": {"mean_charges_e": {"Ba": 1.41, "Sr": 1.49, "Zn": 0.54, "Te": -1.15}, "charges_of_unlike_sites_e": {"Te1": -1.2, "Te2": -1.15, "Te3": -1.1}, "mean_basin_volumes_Å3": {"Ba": 28.5, "Sr": 21.0, "Zn": 16.4, "Te": 46.6}}, "ground_state": {"method": "r²SCAN+rVV10", "program": "our DFT code", "energy_above_hull_meV_per_atom": 39, "magnetic_order": "none"}, "notes_on_the_results": {"notes": ["The remaining notes are on the crystal's structure and ground state.", "The ground state's band edges weren't searched for again with spin–orbit coupling, so its gap with that may be too wide."]}, "run_times": {"this_property": ["Our DFT code, r²SCAN+rVV10 single point with Bader charges (24 atoms, 60 k-points): 35 s on 16 vCPUs (AMD EPYC)."]}}